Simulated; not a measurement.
{"formula": "Ba3Se2S", "space_group": "Immm", "property": "band gap under pressure", "method": {"name": "r²SCAN+rVV10, from cells of slightly less and more volume with the shape and atoms relaxed, at 0 K", "program": "dft", "known_error": "In our tests of r²SCAN on nine mostly stiff crystals without moments, the gap's dE/d ln V was on average 1.0 eV from the measured one and its dE/dP 7 meV per GPa, though a soft crystal's error per GPa can be many times that."}, "notes": ["The remaining notes are on the crystal's structure and ground state.", "The gap in r²SCAN+rVV10 is typically 20 to 30% too narrow, by our tests."], "values": {"gap_slope_with_pressure_meV_per_GPa": -36.9, "gap_slope_with_log_volume_eV": 1.56, "least_direct_gap_slope_with_log_volume_eV": 2.14, "hydrostatic_bulk_modulus_GPa": 42.4}, "structure": {"cell": {"a": 4.618, "b": 6.543, "c": 13.868}, "sites": [["Ba", "2a", 0, 0, 0], ["Ba", "4i", 0, 0, 0.3387], ["Se", "4j", 0.5, 0, 0.1677], ["S", "2d", 0.5, 0, 0.5]], "relaxed_in": "r²SCAN+rVV10", "starting_structure": "a calculated one from the Alexandria database"}, "ground_state": {"method": "r²SCAN+rVV10", "program": "dft", "energy_above_hull_meV_per_atom": 6, "band_gap_eV": 2.33, "magnetic_order": "none"}, "notes_on_the_results": {"notes": ["With 2% less and more volume (steps of 0.02 in ln V), and the shape and atoms relaxed, the pressure changes by +0.89 and −0.81 GPa, which is a bulk modulus of 42.4 GPa. Each 1% of volume changes a by 0.33%, b by 0.34% and c by 0.33%.", "The r²SCAN+rVV10 gap changes by −32 meV when squeezed and by +30 meV when stretched, so dE/d ln V is 1.56 eV and dE/dP is −36.9 meV per GPa.", "The least direct gap changes by −44 meV when squeezed and by +41 meV when stretched, so its dE/d ln V is 2.14 eV and its dE/dP is −50.5 meV per GPa."]}, "run_times": {"this_property": ["r²SCAN+rVV10 relaxation in a fixed cell, 6 runs (6 atoms, 200 k-points): from 6 s (1 step) to 9 s (3 steps) on 16 vCPUs (AMD EPYC), summing to 43 s.", "r²SCAN+rVV10 single point with band energies, 3 runs (6 atoms, 48 k-points, bands at 46 k-points): 12 to 13 s each on 4 vCPUs (AMD EPYC), summing to 37 s.", "Together these used 14 vCPU-minutes."]}}